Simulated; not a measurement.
{"formula": "RbTl2VCl6", "space_group": "R-3", "property": "magnetic ground state among collinear orders", "method": {"name": "r²SCAN+U+rVV10 (U = 1 eV on V)", "program": "dft", "known_error": "On oxides and halides with a U in our tests, it told rightly whether a magnet has a net moment or is an antiferromagnet in 158 of 184, missed measured ordered moments by 0.3 μB on average, and gave an order to 10 of 11 that really have none. Its competing phases and elements may have used any of our builds. Put on one zero, their energies agreed within 0.13 meV per atom in nine of ten, but about one magnetic run in fifty ended in another state."}, "notes": ["The moments are spins alone, and a site's is that within a sphere whose radius is about 0.4 of its atom's shortest bond.", "The values with spin–orbit coupling rest on a further run, with no atom moved and the spins started along c. All the others leave it out.", "In our tests on five chlorides and bromides, the gap in r²SCAN with a U was up to 1.5 eV too narrow."], "caution": "Some of these results are doubtful; see the notes after them.", "values": {"magnetic_order": "ferromagnetic", "kind_of_order_is_decided_in_this_method": false, "net_moment_μB_per_formula_unit": 2.0, "magnetisation_T": 0.08, "site_moments_μB": {"V": 1.75}, "with_spin_orbit": {"sizes_of_spin_moments_μB": {"V": 1.75}, "net_spin_moment_μB_per_formula_unit": 2.0}, "without_it_on_the_same_k_points": {"sizes_of_spin_moments_μB": {"V": 1.75}, "net_spin_moment_μB_per_formula_unit": 2.0}, "list_of_orders": [{"order": "spins opposed in 1/3 of the V–V pairs at 7.08 Å", "energy_meV_per_magnetic_atom": -0.1}, {"order": "spins opposed in 2/3 of the V–V pairs at 7.08 Å", "energy_meV_per_magnetic_atom": -0.1}, {"order": "parallel spins", "energy_meV_per_magnetic_atom": 0}, {"order": "spins opposed in all of the V–V pairs at 7.08 Å", "energy_meV_per_magnetic_atom": 0.1}]}, "structure": {"cell": {"a": 7.897, "c": 16.266}, "sites": [["Rb", "3a", 0, 0, 0], ["Tl", "6c", 0, 0, 0.2611], ["V", "3b", 0, 0, 0.5], ["Cl", "18f", 0.0355, 0.2632, 0.5848]], "relaxed_in": "r²SCAN+U+rVV10 (U = 1 eV on V)", "starting_structure": "a calculated one from the Alexandria database"}, "ground_state": {"method": "r²SCAN+U+rVV10", "program": "dft", "energy_above_hull_meV_per_atom": 37}, "notes_on_the_results": {"notes": ["By their coarse meshes of k-points, the list's energies can be several meV off.", "The magnetic order is undecided, since the lowest states are too close to rank with confidence. One of them has opposed spins and no net moment, and the values are for another. The spins lie 7.1 Å or more apart and hardly couple, so they would be paramagnetic at all but the lowest temperatures.", "No state is clearly lower than this one, of those found from five collinear starts. The list's distances and energies, per V, are from rougher runs with fewer k-points, on the structure relaxed from parallel spins. With the full k-points, and relaxed only where that promised a gain, the best other state lies 0.1 meV per V lower. That is so slight that parallel spins are shown by convention. The gap depends on the order: in r²SCAN+U+rVV10 and on the same k-points, another state, with opposed spins and no net moment, has a gap that is 0.06 eV wider. In the rougher runs, an opposed order at +0.1 meV per V has a gap in r²SCAN+U+rVV10 that is 0.13 eV wider than parallel spins'. The list leaves out the state without moments, which lies at +1937.", "The electrons with a U may settle in several states, and this is the lowest that a search found in this cell."]}}